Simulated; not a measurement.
{"formula": "Zr2Ni2Zn3", "space_group": "C2/m", "property": "orbital make-up of the electronic states", "method": {"name": "r²SCAN, with Löwdin's projections of the states", "program": "our DFT code", "known_error": "In our tests on 61 crystals, our DFT code and VASP agreed within 0.05 eV on a centre and 1 point on a share nine times in ten, but another choice of orbitals often changes a share by 10 to 60% of itself, and typically moves a centre by 0.1 eV, or by 0.3 for an early metal's d and 0.7 for a metal's p."}, "notes": ["Our DFT code projects the states on free atoms' orbitals, made orthogonal by Löwdin's method, and our own script averages over energy, so counts and shares are approximate.", "A shell's centre is the mean energy of the middle 80% of its filled states, over all its element's atoms, and its marks are the means around their 10% and 90% points. Its count includes its share of the bonds, so a formally empty shell has one too.", "In our tests against measurement (in arXiv:1505.05245 and arXiv:2007.11150), r²SCAN put the d states of Zn and Cd 1.6 to 3.2 eV too high.", "Energies are from the Fermi level, and states are counted down to −12 eV, or −17 for Zr 4d and Zn 3d. A shell may have gaps between its marks, so its centre is a mean and needn't be a level. Weight in a distant band can pull a mark far out, and the centre too.", "Densities of states are of both spins, and are converged to about 5%, except beside narrow peaks and in dips. Those at the Fermi level are averaged over about 0.1 eV, so beside a steep edge they take in its tail.", "The rest of the states lies in shells that aren't named, such as most elements' outer s, or in no orbital, as between the atoms. Most metals' empty p shells aren't projected on, so their neighbours' counts and shares take in part of that weight."], "caution": "The crystal's structure or ground state is in some doubt; see the notes after the results.", "values": {"filled_shells": {"Zr 4d": {"electrons_per_atom": 3.4, "centre_eV": -2.15, "lower_mark_eV": -5.0, "upper_mark_eV": -0.3}, "Ni 3d": {"electrons_per_atom": 8.9, "centre_eV": -2.32, "lower_mark_eV": -3.3, "upper_mark_eV": -1.1}, "Zn 3d": {"electrons_per_atom": 9.9, "centre_eV": -7.46, "lower_mark_eV": -8.0, "upper_mark_eV": -7.0}}, "states_at_the_fermi_level_per_eV_per_atom": 0.5, "mean_states_per_eV_per_atom_in_ranges_from_the_fermi_level": {"−1.5 to 0 eV": 0.72, "−0.3 to 0 eV": 0.52, "0 to 0.3 eV": 0.5, "0 to 1.5 eV": 0.66}, "shares_at_the_fermi_level_percent": {"Zr 4d": 53, "Ni 3d": 20, "Zn 3d": 1, "the rest": 26}, "states_at_the_fermi_level_per_eV_per_atom_of_its_element": {"Zr 4d": 0.94, "Ni 3d": 0.35, "Zn 3d": 0.012}}, "structure": {"cell": {"a": 9.163, "b": 4.044, "c": 5.977, "beta": 104.18}, "sites": [["Zr", "4i", 0.3803, 0, 0.6449], ["Ni", "4i", 0.1029, 0, 0.6657], ["Zn", "2a", 0, 0, 0], ["Zn", "4i", 0.2929, 0, 0.1235]], "relaxed_in": "r²SCAN", "starting_structure": "a calculated one from the Alexandria database"}, "ground_state": {"method": "r²SCAN", "program": "our DFT code", "energy_above_hull_meV_per_atom": 60, "magnetic_order": "none"}, "notes_on_the_results": {"notes": ["Within 1.5 eV of the Fermi level the density of states, per eV and atom and averaged over about 0.1 eV, is highest (1.01) at +0.65 eV. It stays above half of that from +0.18 to +1.38 eV. Within 1.5 eV of the Fermi level it is lowest (0.39) at the upper end of that range.", "The remaining notes are on the crystal's structure and ground state.", "The crystal lies 60 meV per atom above another structure of this formula, one built by analogy with a form of Zr₂Pd₂Zn₃, in space group C2/m too but with its atoms arranged differently."]}, "run_times": {"this_property": ["Our DFT code, r²SCAN single point with density of states (7 atoms, 600 k-points, 3,888-point k-mesh for the density of states): 44 s on 16 vCPUs (AMD EPYC)."]}}